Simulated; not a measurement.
{"formula": "NbV2Al", "space_group": "Fm-3m", "property": "relaxed structure and formation energy", "method": {"name": "r²SCAN", "program": "dft", "known_error": "On alloys and other crystals with few anions or none in our tests, it missed measured formation enthalpies by 0.05 eV per atom and volumes by 1.5% on average. Its competing phases and elements may have used any of our builds. Put on one zero, their energies agreed within 0.13 meV per atom in nine of ten, but about one magnetic run in fifty ended in another state."}, "notes": ["A learned potential took the relaxation's first steps, and DFT finished it. No distortion of lower symmetry was looked for, except any that an order of spins or orbitals brings, so the crystal may be unstable against one.", "The hull is built from a list of measured and predicted phases of these elements, in the same method. Most of those were relaxed by a learned potential and then loosely by DFT, which in a few left the potential's cell as it was.", "In our tests the cohesive energies of 22 transition metals missed by 0.4 eV per atom on average, and a compound carries its elements' errors in proportion.", "The formation energy is relative to bcc Nb, bcc V and fcc Al.", "In an intermetallic compound, boride, carbide or silicide of a transition metal, the gap in r²SCAN can be too wide as well as too narrow.", "r²SCAN can choose the wrong magnetic order, or give one to a crystal that really has none."], "structure": {"cell": {"a": 6.282}, "sites": [["Nb", "4a", 0, 0, 0], ["V", "8c", 0.25, 0.25, 0.25], ["Al", "4b", 0.5, 0.5, 0.5]], "relaxed_in": "r²SCAN", "before_relaxation": {"source": "a calculated one from the Alexandria database", "space_group": "Fm-3m", "cell": {"a": 6.23}, "sites": [["Nb", "4a", 0, 0, 0], ["V", "8c", 0.25, 0.25, 0.25], ["Al", "4b", 0.5, 0.5, 0.5]]}}, "values": {"formation_energy_eV_per_atom": -0.335, "energy_above_hull_meV_per_atom": 0, "cohesive_energy_eV_per_atom": 5.18, "band_gap_eV": 0.75, "gap_is_direct": true, "least_direct_gap_eV": 0.75, "density_g_per_cm3": 5.94, "volume_Å3_per_atom": 15.5, "magnetic_order": "antiferromagnetic", "kind_of_order_is_decided_in_this_method": true, "net_moment_μB_per_formula_unit": 0.0, "dimensions_of_bonding": 3, "is_polar": false, "nearest_neighbours_Å": {"Nb–V": 2.72, "V–Al": 2.72}, "neighbours": {"Nb": "8 V at 2.72 Å and 6 Al at 3.14 Å", "V": "4 Al at 2.72 Å, 4 Nb at 2.72 Å and 6 V at 3.14 Å", "Al": "8 V at 2.72 Å and 6 Nb at 3.14 Å"}, "lowest_mixture_of_other_formulas": [{"formula": "V3Al", "space_group": "Fm-3m", "share_of_atoms": 0.571, "formation_energy_eV_per_atom": -0.278, "structure_is_from": "our own calculations"}, {"formula": "Nb2Al", "space_group": "P4_2/mnm", "share_of_atoms": 0.321, "formation_energy_eV_per_atom": -0.349, "structure_is_from": "the Materials Project"}, {"formula": "NbV2", "space_group": "P6_3/mmc", "share_of_atoms": 0.107, "formation_energy_eV_per_atom": -0.063, "structure_is_by_analogy": true}], "energy_above_that_mixture_meV_per_atom": -57}, "notes_on_the_results": {"notes": ["Learned potentials relaxed some other structures of this formula and put them higher, and DFT didn't calculate them. The nearest is in space group Cmm2, and is estimated to lie about 130 meV per atom higher.", "The relaxed crystal is itself among the listed phases, one built by analogy with a form of Mn₂NbAl.", "The band gap is direct, at a point near k = (0.57, 0.57, 0). Here k is in the reciprocal axes of the conventional cell."]}, "run_times": {"relaxation_and_ground_state": ["The learned potential PET-OMat, first guess at the structure, which DFT may not use (4 atoms): 12 s on 4 vCPUs (AMD EPYC).", "r²SCAN single point, 13 runs: from 4 s (4 atoms, 9×9×9 k-mesh, light settings) to 16 s (8 atoms, 512 k-points, spin-polarised, light settings) on 4 vCPUs (AMD EPYC), summing to 97 s.", "r²SCAN relaxation, 5 runs (4 atoms): from 6 s (9×9×9 k-mesh, 5 steps) to 10 s (7×7×7 k-mesh, spin-polarised, 6 steps) on 4 vCPUs (AMD EPYC), summing to 41 s.", "r²SCAN relaxation (8 atoms, 288 k-points, spin-polarised, 5 steps): 11 s on 16 vCPUs (AMD EPYC).", "r²SCAN single point with band energies, 3 runs (4 atoms, 9×9×9 k-mesh, spin-polarised): from 6 s (bands at 24 k-points) to 11 s (bands at 73 k-points) on 4 vCPUs (AMD EPYC), summing to 26 s.", "Together these used 15 vCPU-minutes."]}}